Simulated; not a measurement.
{"formula": "BaNb2O6", "space_group": "Pbam", "property": "refractive index and optical absorption", "method": {"name": "r²SCAN by independent particles, moved to HSE06's gap, without excitons, local fields, phonons or spin–orbit coupling", "program": "dft", "known_error": "In our tests on 54 crystals with direct gaps over 1.2 eV, it missed the refractive index measured below the gap by 3% on average, while Abbe numbers were about a quarter too high, and absorption near the edge was often only half the measured."}, "notes": ["The onsets share the error of HSE06's gap. In our tests on 35 oxides of early transition metals to which it gave over 4 eV, HSE06's gap was always wider than the measured one, mostly an edge of absorption, by 1.0 eV on average.", "The remaining notes are on the crystal's structure and ground state.", "A measured crystal that otherwise matches it is reported with a distortion to a lower symmetry, which the calculated one lacks.", "In a wide-gap oxide of Ti, V, Nb, Ta, Mo or W, the gap in r²SCAN is typically 0 to 15% below the measured edge of absorption, by our tests."], "values": {"refractive_index_at_long_wavelengths": 2.15, "electronic_permittivity": 4.63, "refractive_index_at_589_nm": 2.21, "refractive_index_at_589_nm_by_polarisation": {"along a": 2.14, "along b": 2.18, "along c": 2.31}, "birefringence_at_long_wavelengths": 0.139, "birefringence_at_589_nm": 0.17, "abbe_number": 26, "onset_of_direct_absorption_at_1_per_μm_eV": 4.81, "onset_above_band_gap_eV": 0.73, "onset_of_direct_absorption_at_10_per_μm_eV": 4.92, "direct_absorption_at_589_nm_per_μm": 0, "efficiency_of_an_ideal_solar_cell_0.5_μm_thick_by_direct_absorption_percent": 0.0}, "structure": {"cell": {"a": 6.13, "b": 10.47, "c": 3.897}, "sites": [["Ba", "2a", 0, 0, 0], ["Nb", "4h", 0.0447, 0.3483, 0.5], ["O", "4g", 0.0925, 0.3483, 0], ["O", "4h", 0.1136, 0.8048, 0.5], ["O", "4h", 0.1955, 0.5397, 0.5]], "relaxed_in": "r²SCAN", "starting_structure": "a measured one from the Crystallography Open Database"}, "ground_state": {"method": "r²SCAN", "program": "dft", "energy_above_hull_meV_per_atom": 0, "magnetic_order": "none"}, "notes_on_the_results": {"notes": ["Every transition is moved up by 1.00 eV, which makes the least direct gap 4.63 eV, as in HSE06. The band gap in HSE06 is 4.08 eV, and without phonons nothing is absorbed between the two.", "The transition across r²SCAN's least direct gap, at Γ, is weak: its Kane energy 2|p|²/m is 0.06 eV, as a mean over polarisations (0.00 along a, 0.00 along b and 0.17 along c). The first transition at that point whose mean Kane energy is 1 eV or more lies 0.25 eV higher.", "Some polarisation reaches 1 per μm at 4.76 eV, and at 5.02 eV all of them do, a spread of 0.25 eV. By axis, it is first reached at 5.02 eV along a, 4.94 eV along b and 4.76 eV along c.", "Up to 12 eV, the mean ε₂, smoothed, has peaks of 8.3 at 6.4 eV and 5.4 at 10.2 eV.", "The remaining notes are on the crystal's structure and ground state.", "The crystal's relaxation began in space group P2_1/c with 18 atoms in the primitive cell, and ended within 0.03 Å of the higher symmetry of space group Pbam."]}, "run_times": {"this_property": ["HSE06 single point with band energies (18 atoms, 30 k-points, bands at 3 k-points): 65 s on 16 vCPUs (Intel Xeon).", "r²SCAN single point with independent-particle optics, 2 runs (18 atoms, 72 k-points): 27 s (1 k-point for the optics, 62 empty bands) and 6.4 min (84 empty bands) on 4 vCPUs.", "Together these used 45 vCPU-minutes."]}}